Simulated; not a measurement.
{"formula": "Ba5Ga5Ge", "space_group": "P-6m2", "property": "Bader charges", "method": {"name": "r²SCAN, with Bader's analysis of the density", "program": "our DFT code", "known_error": "In our tests on over 100 crystals, our DFT code's and VASP's mean charges of an element differed by 0.01 e in the median, and by about 0.3 e at most, in perchlorates, where our DFT code's match a calculation with all the electrons."}, "notes": ["Sites are numbered by element in the order of the structure's list, and are given only where an element's atoms differ by 0.05 e or more.", "A Bader charge is not an oxidation state: in a salt it's usually smaller, and in an alloy it also counts how the atoms share the space.", "Our own script averages the atoms' charges, and gives any maximum of the density on a bond between two like atoms of a non-metal or metalloid to those atoms.", "Electrons between the atoms, as in an electride, count as an atom's unless the density has a maximum there."], "values": {"mean_charges_e": {"Ba": 1.09, "Ga": -0.66, "Ge": -2.14}, "charges_of_unlike_sites_e": {"Ga1": -0.83, "Ga2": -0.54}, "mean_basin_volumes_Å3": {"Ba": 30.3, "Ga": 25.6, "Ge": 52.9}}, "structure": {"cell": {"a": 5.998, "c": 10.683}, "sites": [["Ba", "1a", 0, 0, 0], ["Ba", "2h", "1/3", "2/3", 0.3253], ["Ba", "2i", "2/3", "1/3", 0.2029], ["Ga", "2g", 0, 0, 0.3326], ["Ga", "3k", 0.8138, 0.1862, 0.5], ["Ge", "1c", "1/3", "2/3", 0]], "relaxed_in": "r²SCAN", "starting_structure": "a calculated one from the Alexandria database"}, "ground_state": {"method": "r²SCAN", "program": "our DFT code", "energy_above_hull_meV_per_atom": 25, "magnetic_order": "none"}, "run_times": {"this_property": ["Our DFT code, r²SCAN single point with Bader charges (11 atoms, 405 k-points): 44 s on 4 vCPUs (AMD EPYC)."]}}